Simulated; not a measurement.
{"formula": "LiBeAsO4", "space_group": "I-4", "property": "relaxed structure and formation energy", "method": {"name": "r²SCAN", "program": "dft", "known_error": "On oxides and halides in our tests, it missed measured formation enthalpies by 0.07 eV per atom and volumes by 1% on average. Its competing phases and elements may have used any of our builds. Put on one zero, their energies agreed within 0.13 meV per atom in nine of ten, but about one magnetic run in fifty ended in another state."}, "notes": ["A learned potential took the relaxation's first steps, and DFT finished it. No distortion of lower symmetry was looked for, except any that an order of spins or orbitals brings, so the crystal may be unstable against one.", "The hull is built from a list of measured and predicted phases of these elements, in the same method. Most of those were relaxed by a learned potential and then loosely by DFT, which in a few left the potential's cell as it was.", "The formation energy is relative to bcc Li, hcp Be, black As (not its usual form) and O₂ molecules.", "Our list of phases has no other structure of this formula, so none was compared.", "The gap in r²SCAN is typically 20 to 30% too narrow, by our tests."], "structure": {"cell": {"a": 4.497, "c": 7.336}, "sites": [["Li", "2a", 0, 0, 0], ["Be", "2c", 0, 0.5, 0.25], ["As", "2b", 0, 0, 0.5], ["O", "8g", 0.1771, 0.2605, 0.3745]], "relaxed_in": "r²SCAN", "before_relaxation": {"source": "a calculated one from the Alexandria database", "space_group": "I-4", "cell": {"a": 4.578, "c": 7.425}, "sites": [["Li", "2a", 0, 0, 0], ["Be", "2c", 0, 0.5, 0.25], ["As", "2b", 0, 0, 0.5], ["O", "8g", 0.1753, 0.2624, 0.3738]]}}, "values": {"formation_energy_eV_per_atom": -2.119, "energy_above_hull_meV_per_atom": 0, "cohesive_energy_eV_per_atom": 4.92, "band_gap_eV": 5.33, "gap_is_direct": false, "least_direct_gap_eV": 5.67, "density_g_per_cm3": 3.47, "volume_Å3_per_atom": 10.6, "magnetic_order": "none", "dimensions_of_bonding": 3, "is_polar": false, "nearest_neighbours_Å": {"Be–O": 1.62, "As–O": 1.69, "Li–O": 2.03}, "neighbours": {"Li": "4 O at 2.03 Å [LiO₄ tetrahedron, angles 102 to 126°]", "Be": "4 O at 1.62 Å [BeO₄ tetrahedron]", "As": "4 O at 1.69 Å [AsO₄ tetrahedron, angles 107 to 114°]", "O": "1 Be at 1.62 Å, 1 As at 1.69 Å and 1 Li at 2.03 Å"}, "shortest_distances_of_other_pairs_Å": {"Li–Be": 2.9}, "lowest_mixture_of_other_formulas": [{"formula": "Be3(AsO4)2", "space_group": "C2/c", "share_of_atoms": 0.619, "formation_energy_eV_per_atom": -2.086, "structure_is_by_analogy": true}, {"formula": "Li3AsO4", "space_group": "Pmn2_1", "share_of_atoms": 0.381, "formation_energy_eV_per_atom": -2.087, "structure_is_from": "the Materials Project"}], "energy_above_that_mixture_meV_per_atom": -32}, "notes_on_the_results": {"notes": ["Through its 4 O, Li shares corners with 4 Be and 4 As. Through its 4 O, Be shares corners with 4 Li and 4 As. Through its 4 O, As shares corners with 4 Li and 4 Be.", "The relaxed crystal is itself among the listed phases, one from Alexandria.", "No moments survive from a start with parallel spins.", "The band gap is indirect, from the zone-boundary point k = (0.5, 0, 0.5) to Γ. The least direct gap lies at Γ. Here k is in the reciprocal axes of the conventional cell."]}, "run_times": {"relaxation_and_ground_state": ["The learned potential PET-MAD, first guess at the structure, which DFT may not use (7 atoms): 12 s on 4 vCPUs (AMD EPYC).", "r²SCAN single point, 2 runs (7 atoms): 5 s (5×5×5 k-mesh, spin-polarised) and 7 s (576 k-points) on 4 vCPUs (Intel Xeon).", "r²SCAN relaxation (7 atoms, 5×5×5 k-mesh, 5 steps): 7 s on 4 vCPUs (Intel Xeon).", "r²SCAN single point with band energies, 2 runs (7 atoms, 5×5×5 k-mesh): 3 s (bands at 25 k-points) and 7 s (bands at 128 k-points) on 4 vCPUs (Intel Xeon).", "Together these used 2.7 vCPU-minutes."]}}